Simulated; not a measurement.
{"formula": "Ti2NbSi", "space_group": "P4/mmm", "property": "plasma frequency and Fermi velocity", "method": {"name": "r²SCAN", "program": "The DFT code and BoltzTraP2 26.3.1", "known_error": "In our tests on 28 metals, its plasma frequencies missed the measured ones by 13% in the median and were mostly too high, most of all in the magnets Fe and FeSn, at 1.7 and 2.6 times the measured."}, "notes": ["BoltzTraP2 interpolated the bands from 729 irreducible k-points. The sums over the Fermi surface are at 300 K, without spin–orbit coupling. The plasma frequency is Drude's, unscreened. All electrons are taken to have one mean free path λ, which isn't calculated. Correlations that make electrons heavier are left out."], "structure": {"cell": {"a": 4.23, "c": 3.509}, "sites": [["Ti", "2e", 0, 0.5, 0.5], ["Nb", "1a", 0, 0, 0], ["Si", "1c", 0.5, 0.5, 0]], "relaxed_in": "r²SCAN", "starting_structure": "a calculated one from the Alexandria database"}, "values": {"plasma_frequency_eV": 4.3, "rms_fermi_velocity_1e5_m_per_s": 4.07, "resistivity_times_mean_free_path_1e-16_ohm_m2": 11.4, "lowest_plasma_frequency_eV": 4.12, "highest_plasma_frequency_eV": 4.63, "resistivity_times_mean_free_path_along_best_axis_1e-16_ohm_m2": 10.0, "resistivity_times_mean_free_path_along_worst_axis_1e-16_ohm_m2": 12.2}, "ground_state": {"method": "r²SCAN", "program": "dft", "energy_above_hull_meV_per_atom": 74, "magnetic_order": "none"}, "notes_on_the_results": {"notes": ["The plasma frequency is 4.12 eV in the ab plane and 4.63 along c, with a root mean square of 4.30. On their own k-mesh, these sums have 0.67 states per eV and atom at the Fermi level.", "The resistivity times λ is 12.2 × 10⁻¹⁶ Ω m² in the ab plane and 10.0 along c, with a harmonic mean of 11.4.", "The remaining notes are on the crystal's structure and ground state.", "Another structure of this formula, one from Alexandria in space group Cmcm, lies 48 meV per atom below the crystal."]}, "run_times": {"this_property": ["r²SCAN single point with band energies, 5 runs (4 atoms, 686 k-points): from 8 s (bands at 729 k-points) to 19 s (bands at 320 k-points) on 4 vCPUs, summing to 68 s.", "BoltzTraP2, band interpolation and Boltzmann transport, 3 runs (4 atoms, 5 bands): from 3 s (120 irreducible k-points) to 6 s (729 irreducible k-points) on 4 vCPUs (Intel Xeon), summing to 14 s.", "Together these used 5.5 vCPU-minutes."]}}